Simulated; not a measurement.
{"formula": "BiTa7O19", "space_group": "P6_322", "property": "spin–orbit splittings at the band edges", "method": {"name": "r²SCAN with spin–orbit coupling", "program": "dft", "known_error": "In our tests on 11 semiconductors with no atom heavier than tellurium, r²SCAN's split-off energies were typically 5% under the measured ones (in Carrier and Wei, arXiv:cond-mat/0403409), while its gaps are usually too narrow, and its spin splittings have had only one test against measurement (Sakano et al., arXiv:1205.3005)."}, "notes": ["The bands, and so the gap, were made self-consistent with spin–orbit coupling, with no atom moved.", "The remaining notes are on the crystal's structure and ground state.", "With spin–orbit coupling a gap in r²SCAN is usually too narrow, so it needn't be nearer the real one than the gap without."], "caution": "The crystal's structure or ground state is in some doubt; see the notes after the results.", "values": {"r²SCAN_gap_without_the_coupling_eV": 3.49, "r²SCAN_gap_with_the_coupling_eV": 3.23, "valence_top_at": "K", "conduction_bottom_at": "K", "valence_spin_splitting_meV": 1, "conduction_spin_splitting_meV": 67}, "structure": {"cell": {"a": 6.237, "c": 20.11}, "sites": [["Bi", "2c", "1/3", "2/3", 0.25], ["Ta", "2d", "1/3", "2/3", 0.75], ["Ta", "12i", 0.0026, 0.3597, 0.9059], ["O", "4f", "1/3", "2/3", 0.1125], ["O", "4f", "1/3", "2/3", 0.5907], ["O", "6g", 0.3968, 0, 0], ["O", "12i", 0.0024, 0.2459, 0.4036], ["O", "12i", 0.0478, 0.4302, 0.8065]], "relaxed_in": "r²SCAN", "starting_structure": "a calculated one from the Materials Project"}, "ground_state": {"method": "r²SCAN", "program": "dft", "energy_above_hull_meV_per_atom": 9, "magnetic_order": "none"}, "notes_on_the_results": {"notes": ["Without the coupling, neither edge is a threefold level that lies clear of the other bands, so no split-off energy is given.", "Spins at the valence edge: the band's two branches lie 1.4 meV apart. The edge is a valley away from the k-points at which time reversal makes them meet, so it has no linear coefficient. Of such points the band comes nearest to the edge at A, 109 meV lower, near which its branches part by 2αk, with α of 0.07 eV Å along [0 0 1] and next to nothing across it.", "Spins at the conduction edge: the band's two branches lie 67 meV apart. The edge is a valley away from the k-points at which time reversal makes them meet, so it has no linear coefficient.", "The remaining notes are on the crystal's structure and ground state.", "The crystal lies 9 meV per atom above another structure of this formula, a measured one (COD 1561859) in space group P-6c2.", "The ground state's band edges weren't searched for again with spin–orbit coupling, so its gap with that may be too wide.", "Without spin–orbit coupling, a wide gap in r²SCAN of an oxide of Bi is typically within about 10% of the measured edge of absorption."]}, "run_times": {"this_property": ["r²SCAN+SOC single point with band energies (54 atoms, 32 k-points, with a search for the band edges over many further k-points): 4.0 min on 16 vCPUs (AMD EPYC)."]}}